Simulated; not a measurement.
{"material": "amorphous SiO₂/largely crystalline HfO₂ with an oxide layer of 75% V and 25% Zr", "family": "dipole layers between amorphous silica and largely crystalline hafnia", "design": {"dopant": "Zr", "codopant": "V", "share": 75}, "added_cations_1e14_per_cm2": {"V": 5.44, "Zr": 1.81}, "method": "Learned potentials made this structure. NEP89 quenched the two films, and PET-MAD relaxed them, and then, with every mass set to 25 u, melted the middle of the stack at 5000 K, held it at 3200 K for 4.5 ps, cooled it to 1400 K in 9 ps and then to 100 K, and relaxed it. r²SCAN at 500 eV (PAW, Γ point, dipole correction) then relaxed it for up to 12 steps, towards 0.12 eV/Å. Atoms tagged 0 stayed where the potentials put them, and those tagged 2 moved as one body. The undoped stacks' and crystalline oxides' values were calculated beforehand in the DFT code, with the same PAW files. A threshold shift is the vacuum step of a blank, which is the same stack with a layer of HfO₂, less this stack's.", "check_against_measurements": "This method missed its check: for six elements, differences between mean shifts were 0.32 V off, where 0.25 was allowed and predicting no change gives 0.44. That supports a large change's direction, and not its size. The other quantities are unchecked. No measured shift was compared for V. No measured shift was compared for Zr.", "limits": "There is no silicon channel, gate metal or fixed charge, and the layer was put at the interface by hand. The potentials have no explicit long-range electrostatics. PET-MAD's energies favour large dipoles more than r²SCAN's do, so it probably exaggerates differences between layers. The slab's free faces can set its gap. The melt's height is fixed by an assumed volume for each oxide, which the added thickness mostly repeats.", "note": "This is one small glass. Its step scatters from glass to glass by 0.6 to 1.2 V, depending on the layer, so only the mean of many is a prediction. A state's shares are as the DFT code divides it among the atoms, and another division would give other shares.", "zero_of_the_shifts": "The blank only adds HfO₂ to HfO₂, which should shift nothing, yet its vacuum step lies 0.26 ± 0.05 V from that of the stack with no layer, for an unknown cause. So the zero of these shifts is unsure by about that much, and those from the blank were mostly more negative than the measured ones. This layer's mean shift is negative from the blank and positive from the stack with no layer, so the calculation doesn't show which way it moves a threshold.", "threshold_shift_of_all_cells_V": {"mean": -0.141, "standard_error": 0.065, "cells": 125, "mean_from_the_stack_with_no_layer": 0.126}, "r2SCAN": {"vacuum_step_hafnia_less_silica_eV": -1.18, "slab_gap_eV": 2.214, "highest_filled_state_shares": {"Si": 0.0, "O": 0.94, "Hf": 0.06, "V": 0.0, "Zr": 0.0}, "lowest_empty_state_shares": {"Si": 0.0, "O": 0.26, "Hf": 0.02, "V": 0.72, "Zr": 0.0}, "threshold_shift_V": 0.02, "largest_force_left_eV_per_angstrom": 0.102, "dopants": {"V": {"effective_coordination_number": 3.85, "oxygen_bond_angstrom": 1.713, "share_of_its_oxygens_on_Si": 0.09, "share_of_its_oxygens_on_Hf": 0.64}, "Zr": {"effective_coordination_number": 4.73, "oxygen_bond_angstrom": 2.061, "share_of_its_oxygens_on_Si": 0.56, "share_of_its_oxygens_on_Hf": 0.44}}, "Si_O_Si_bridges": 44, "oxygens_on_one_Si": 8, "O_O_bonds": 0}, "structure_from_the_learned_potentials": {"cell_angstrom": [10.5, 10.5, 30.0], "elements": "Si Si O O Si O Si O Si Si O O O O O O Si O O Si O O Si O O O O O Si O O O O Si O O Si Si O O Si O Si Si O O Si Si O O O O O O Si O O O O O O O Si O O Si O Si Si O O Si O O O O O O Hf O Hf O O O Hf O O O O O O O Hf O O Hf O O O Hf O Hf Hf Hf Hf O Hf O Hf Hf O Hf O O O O O Hf O O Hf Hf O O Hf Hf O O O O O O O O O Hf Hf O O O Hf O Hf Hf O V O V O O O V O O O Zr O O O O Zr O O O V O V O O O V", "tags": "010100001110000111011110010011111110011000011100010101100011100111101110222111122111211111221222111121221221211221212112212121111211122211211112111111111111111111111111111", "positions_angstrom": [[4.026, 0.804, 6.13], [7.932, 2.818, 12.159], [7.85, 9.579, 5.283], [7.614, 5.658, 10.705], [6.425, 9.243, 6.041], [7.815, 1.216, 8.497], [9.622, 6.257, 5.959], [5.628, 2.714, 8.777], [3.26, 8.373, 12.096], [2.519, 2.621, 10.623], [8.548, 5.842, 13.407], [0.784, 2.546, 5.439], [5.471, 4.987, 5.49], [0.204, 5.222, 5.258], [9.85, 6.064, 7.577], [6.689, 7.699, 9.778], [6.68, 1.774, 9.525], [1.77, 10.075, 9.626], [6.724, 6.075, 7.551], [6.702, 6.151, 9.306], [10.123, 4.395, 9.562], [3.708, 3.662, 10.318], [10.478, 4.25, 11.145], [9.876, 7.841, 5.612], [8.093, 5.905, 5.449], [4.242, 9.09, 11.012], [2.8, 4.302, 5.378], [1.184, 4.244, 7.451], [7.263, 5.572, 12.36], [5.71, 0.638, 10.183], [1.54, 6.148, 9.282], [2.199, 2.037, 9.165], [10.291, 0.038, 11.568], [4.677, 4.001, 9.076], [5.38, 5.33, 9.638], [3.598, 0.368, 7.663], [8.024, 10.09, 8.407], [1.281, 6.757, 10.779], [3.902, 8.337, 13.569], [4.524, 2.376, 5.973], [1.084, 0.961, 5.742], [5.212, 10.276, 5.657], [9.383, 9.387, 5.853], [7.595, 8.514, 10.862], [8.849, 6.985, 15.993], [2.873, 1.439, 11.663], [1.238, 4.073, 5.839], [2.177, 0.593, 8.452], [4.113, 4.438, 7.63], [4.854, 0.444, 12.818], [6.049, 7.687, 5.643], [2.724, 6.977, 11.487], [2.629, 0.649, 5.261], [8.282, 9.609, 9.89], [5.298, 10.234, 11.434], [6.734, 9.429, 7.643], [9.28, 9.691, 7.458], [1.032, 0.646, 7.329], [7.469, 2.569, 10.638], [1.306, 3.372, 11.314], [0.474, 8.123, 10.547], [10.432, 10.447, 5.16], [4.257, 4.004, 6.073], [6.63, 9.414, 11.891], [9.38, 3.551, 12.062], [0.94, 9.622, 10.958], [8.694, 8.205, 11.964], [0.467, 5.274, 8.471], [3.448, 1.192, 13.163], [6.192, 6.653, 12.928], [1.965, 9.355, 12.225], [6.55, 6.152, 5.956], [5.511, 9.811, 24.028], [7.977, 8.392, 22.685], [2.962, 9.935, 24.141], [2.516, 0.501, 14.264], [0.452, 9.106, 16.857], [0.306, 1.06, 22.167], [2.511, 2.678, 18.23], [10.484, 9.963, 24.184], [9.813, 1.388, 23.831], [1.342, 4.295, 18.197], [0.289, 8.175, 22.178], [10.282, 6.967, 19.228], [9.58, 4.726, 23.698], [2.459, 8.17, 18.775], [10.19, 9.804, 14.474], [4.575, 6.973, 19.605], [7.349, 6.825, 20.732], [0.247, 4.99, 21.979], [3.073, 6.592, 24.069], [8.001, 4.54, 22.514], [5.401, 1.535, 20.032], [0.577, 3.051, 23.978], [8.446, 6.418, 24.159], [6.733, 9.996, 22.458], [4.367, 5.172, 17.954], [4.88, 8.997, 18.303], [5.239, 5.229, 21.901], [0.542, 5.004, 19.786], [5.541, 1.336, 22.222], [3.778, 8.847, 20.194], [4.216, 8.275, 23.579], [1.906, 3.047, 22.452], [8.202, 6.774, 19.052], [2.729, 8.302, 22.165], [1.618, 9.998, 22.535], [5.97, 0.773, 18.196], [4.268, 1.088, 23.832], [0.126, 1.251, 20.086], [6.873, 5.945, 17.886], [9.638, 8.067, 23.736], [0.386, 6.478, 24.04], [3.217, 9.059, 16.392], [2.806, 4.84, 22.224], [6.297, 3.369, 17.92], [5.794, 1.779, 24.84], [4.028, 5.193, 20.205], [8.168, 8.549, 18.058], [8.664, 2.998, 24.54], [6.942, 6.367, 22.641], [3.969, 7.313, 17.499], [8.052, 0.908, 23.11], [3.99, 3.133, 19.685], [4.336, 4.976, 23.733], [7.846, 10.497, 18.588], [7.718, 4.606, 15.775], [8.775, 1.945, 19.03], [1.345, 3.049, 20.45], [3.492, 3.052, 23.902], [1.506, 9.938, 20.445], [1.162, 1.297, 18.428], [5.137, 4.333, 15.489], [5.565, 6.804, 24.016], [2.746, 1.184, 22.31], [1.7, 6.502, 22.471], [8.976, 9.101, 16.017], [5.191, 8.601, 21.802], [6.024, 4.331, 24.52], [6.906, 0.081, 20.485], [1.725, 9.387, 15.114], [7.646, 9.022, 14.465], [0.595, 8.79, 18.859], [6.853, 2.845, 23.6], [2.257, 6.407, 16.581], [1.543, 6.023, 15.135], [8.954, 4.748, 19.49], [8.312, 3.215, 20.133], [0.381, 5.738, 11.659], [6.919, 3.997, 12.689], [8.043, 1.414, 12.933], [3.635, 3.846, 14.934], [2.167, 6.062, 20.339], [1.257, 7.512, 14.402], [2.7, 3.314, 16.18], [5.781, 8.109, 14.341], [8.412, 0.293, 16.74], [3.642, 1.201, 17.206], [0.099, 5.048, 15.277], [5.277, 7.156, 15.955], [8.862, 10.049, 12.942], [6.715, 3.107, 20.654], [9.628, 10.067, 19.597], [2.761, 5.197, 14.182], [4.672, 10.358, 17.086], [3.877, 2.664, 13.715], [8.861, 5.561, 15.095], [9.346, 2.702, 21.317], [5.454, 10.094, 15.666], [3.979, 0.264, 20.126], [5.937, 4.71, 17.154]]}, "structure_after_r2SCAN": {"cell_angstrom": [10.5, 10.5, 30.0], "elements": "Si Si O O Si O Si O Si Si O O O O O O Si O O Si O O Si O O O O O Si O O O O Si O O Si Si O O Si O Si Si O O Si Si O O O O O O Si O O O O O O O Si O O Si O Si Si O O Si O O O O O O Hf O Hf O O O Hf O O O O O O O Hf O O Hf O O O Hf O Hf Hf Hf Hf O Hf O Hf Hf O Hf O O O O O Hf O O Hf Hf O O Hf Hf O O O O O O O O O Hf Hf O O O Hf O Hf Hf O V O V O O O V O O O Zr O O O O Zr O O O V O V O O O V", "tags": "010100001110000111011110010011111110011000011100010101100011100111101110222111122111211111221222111121221221211221212112212121111211122211211112111111111111111111111111111", "positions_angstrom": [[4.026, 0.804, 6.13], [7.984, 2.796, 12.145], [7.85, 9.579, 5.283], [7.725, 5.595, 10.619], [6.425, 9.243, 6.041], [7.815, 1.216, 8.497], [9.622, 6.257, 5.959], [5.628, 2.714, 8.777], [3.376, 8.324, 12.03], [2.549, 2.615, 10.584], [8.696, 5.84, 13.319], [0.784, 2.546, 5.439], [5.471, 4.987, 5.49], [0.204, 5.222, 5.258], [9.85, 6.064, 7.577], [6.805, 7.666, 9.746], [6.686, 1.772, 9.506], [1.888, 10.018, 9.593], [6.724, 6.075, 7.551], [6.764, 6.119, 9.276], [10.181, 4.368, 9.573], [3.686, 3.704, 10.276], [10.554, 4.215, 11.146], [9.876, 7.841, 5.612], [8.093, 5.905, 5.449], [4.35, 9.006, 10.928], [2.8, 4.302, 5.378], [1.184, 4.244, 7.451], [7.404, 5.556, 12.279], [5.769, 0.561, 10.086], [1.569, 6.14, 9.251], [2.15, 2.039, 9.149], [10.435, 0.081, 11.442], [4.7, 4.019, 9.066], [5.436, 5.32, 9.646], [3.598, 0.368, 7.663], [8.024, 10.09, 8.407], [1.37, 6.722, 10.759], [3.994, 8.368, 13.519], [4.524, 2.376, 5.973], [1.084, 0.961, 5.742], [5.212, 10.276, 5.657], [9.383, 9.387, 5.853], [7.702, 8.478, 10.825], [9.264, 6.867, 15.939], [3.001, 1.402, 11.542], [1.238, 4.073, 5.839], [2.177, 0.593, 8.452], [4.113, 4.438, 7.63], [4.983, 0.405, 12.699], [6.049, 7.687, 5.643], [2.827, 6.935, 11.436], [2.629, 0.649, 5.261], [8.322, 9.641, 9.893], [5.393, 10.162, 11.337], [6.734, 9.429, 7.643], [9.28, 9.691, 7.458], [1.032, 0.646, 7.329], [7.447, 2.541, 10.654], [1.345, 3.294, 11.359], [0.583, 8.1, 10.563], [10.432, 10.447, 5.16], [4.257, 4.004, 6.073], [6.707, 9.344, 11.862], [9.426, 3.532, 12.033], [1.065, 9.598, 10.921], [8.837, 8.187, 11.879], [0.467, 5.274, 8.471], [3.635, 1.245, 13.024], [6.354, 6.69, 12.759], [2.102, 9.344, 12.193], [6.55, 6.152, 5.956], [5.989, 9.973, 23.636], [8.454, 8.554, 22.294], [3.439, 10.097, 23.749], [2.724, 0.61, 14.166], [0.865, 9.071, 16.57], [0.792, 1.274, 21.798], [2.874, 2.806, 17.928], [10.962, 10.125, 23.792], [10.29, 1.55, 23.44], [1.696, 4.4, 17.809], [0.763, 8.314, 21.775], [10.704, 7.07, 18.901], [10.057, 4.888, 23.307], [2.918, 8.312, 18.573], [10.515, 9.74, 14.197], [5.052, 7.013, 19.244], [7.862, 6.937, 20.326], [0.742, 5.104, 21.607], [3.55, 6.754, 23.677], [8.478, 4.702, 22.123], [5.845, 1.675, 19.61], [1.054, 3.213, 23.586], [8.923, 6.58, 23.767], [7.21, 10.158, 22.066], [4.691, 5.181, 17.63], [5.331, 9.053, 17.934], [5.724, 5.353, 21.526], [0.948, 5.107, 19.416], [6.018, 1.498, 21.831], [4.412, 8.931, 19.826], [4.693, 8.437, 23.188], [2.383, 3.209, 22.06], [8.633, 6.824, 18.621], [3.206, 8.464, 21.774], [2.095, 10.16, 22.143], [6.364, 0.808, 17.809], [4.745, 1.25, 23.44], [0.543, 1.343, 19.701], [7.184, 5.947, 17.596], [10.116, 8.229, 23.344], [0.863, 6.64, 23.648], [3.572, 9.166, 16.164], [3.284, 5.002, 21.833], [6.615, 3.365, 17.759], [6.271, 1.941, 24.448], [4.46, 5.255, 19.882], [8.484, 8.617, 17.727], [9.141, 3.16, 24.148], [7.419, 6.529, 22.25], [4.31, 7.36, 17.223], [8.529, 1.07, 22.718], [4.402, 3.222, 19.391], [4.813, 5.138, 23.342], [8.243, 10.586, 18.185], [8.161, 4.48, 15.655], [9.148, 2.027, 18.602], [1.836, 3.152, 20.034], [3.97, 3.214, 23.511], [1.844, 10.187, 20.087], [1.521, 1.44, 18.01], [5.564, 4.343, 15.218], [6.042, 6.966, 23.624], [3.223, 1.346, 21.919], [2.177, 6.664, 22.079], [9.377, 9.02, 15.786], [5.731, 8.675, 21.44], [6.502, 4.493, 24.128], [7.352, 0.215, 20.102], [2.076, 9.346, 14.799], [7.957, 8.927, 14.328], [1.04, 8.883, 18.582], [7.331, 3.007, 23.209], [2.586, 6.508, 16.319], [1.877, 6.003, 14.892], [9.376, 4.833, 19.018], [8.728, 3.312, 19.678], [0.498, 5.694, 11.65], [7.01, 4.008, 12.673], [8.144, 1.387, 12.897], [4.037, 3.939, 14.63], [2.604, 6.136, 19.932], [1.454, 7.435, 14.146], [3.084, 3.424, 15.855], [6.04, 8.21, 14.121], [8.863, 0.284, 16.348], [4.054, 1.328, 16.913], [0.458, 4.966, 14.975], [5.61, 7.206, 15.695], [9.057, 10.06, 12.83], [7.18, 3.212, 20.331], [10.032, 10.169, 19.18], [3.176, 5.312, 13.921], [4.99, 10.426, 16.728], [4.167, 2.727, 13.42], [9.222, 5.489, 14.941], [9.836, 2.885, 20.834], [5.769, 10.188, 15.294], [4.45, 0.359, 19.79], [6.279, 4.687, 16.911]]}, "run_times": ["melt and quench of 2 cells with the learned potential PET-MAD, 64 runs (171 atoms): 2,370 to 6,006 s each on 4 vCPUs (AMD EPYC, Intel Xeon).", "r²SCAN relaxation, 128 runs (171 atoms): 114 to 1,258 s each on 16 vCPUs (AMD EPYC, Intel Xeon).", "HSE06 single point, 3 runs (171 atoms): 1,173 to 1,382 s each on 16 vCPUs (Intel Xeon)."]}